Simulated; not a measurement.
{"formula": "PdSO4", "space_group": "C2/c", "property": "surface energy and band edges", "of": {"face": "(0 0 1)", "termination": "half a plane of Pd, with O at 0.71 Å beneath it as cut"}, "method": {"name": "r²SCAN on a slab, with HSE06 for the band edges that are marked so", "program": "dft", "known_error": "In our tests on ten faces, ionisation energies were on average 0.4 eV off in HSE06 and 0.8 in r²SCAN, and up to 1.1 and 1.7 too low (MgO), and seven faces' affinities 0.3 and 0.4 eV off on average, and up to 0.9 and 1.2; the surface energy is untested."}, "notes": ["The band edges are the crystal's own, and leave out the face's states in the gap.", "The cut leaves half of one plane on each side, and a face that ends in a whole plane can have very different values.", "The cut breaks 8.9 Pd–O (2.02 to 2.03 Å) bonds per nm², for the two new faces together.", "The slab is bare and stoichiometric. A learned potential (PET-OMat) chose its cut and starting positions, from which r²SCAN relaxed it, with its middle held. A reconstruction may have been missed.", "The remaining notes are on the crystal's structure and ground state.", "In our tests on compounds of Rh, Ir, Pd, Pt or Au with oxygen or a halogen, the gap in r²SCAN was typically 30 to 50% narrower than HSE06's, which may itself be too wide."], "caution": "Some of these results are doubtful; see the notes after them.", "values": {"surface_energy_J_per_m2": 0.56, "ionisation_energy_eV": 7.38, "electron_affinity_eV": 5.91, "ionisation_energy_hse06_eV": 8.35, "electron_affinity_hse06_eV": 5.19, "gap_at_face_eV": 0.81, "empty_surface_states_below_conduction_bottom_eV": 0.66, "tensile_surface_stress_averaged_over_directions_N_per_m": 0.7, "outer_atoms_move_out_from_slab_middle_A": {"Pd": -1.41}}, "structure": {"cell": {"a": 7.471, "b": 6.02, "c": 7.691, "beta": 99.67}, "sites": [["Pd", "4c", 0.25, 0.25, 0], ["S", "4e", 0, 0.0779, 0.25], ["O", "8f", 0.0135, 0.2173, 0.0932], ["O", "8f", 0.1682, 0.0577, 0.7856]], "relaxed_in": "r²SCAN", "starting_structure": "a calculated one from the Materials Project", "slab": {"atoms": 72, "thickness_A": 22.7, "surface_cell": {"a": 4.8, "b": 9.59, "gamma": 77.7}}}, "ground_state": {"method": "r²SCAN", "program": "dft", "energy_above_hull_meV_per_atom": 9, "magnetic_order": "none"}, "notes_on_the_results": {"notes": ["Relaxing moves Pd atoms by up to 2.4 Å, so the values are of a face that has rearranged, and may no longer end as it was cut.", "The remaining notes are on the crystal's structure and ground state.", "The crystal lies 9 meV per atom above another structure of this formula, one from OQMD in space group P4_2/m."]}, "run_times": {"this_property": ["The learned potential PET-OMat, first guess at the structure, which DFT may not use (12 atoms): 7 s on 4 vCPUs (AMD EPYC).", "The learned potential PET-OMat, screening and relaxations of candidate slabs, 3 runs (at most 128 atoms): from 92 s (1 face) to 12 min (15 faces) on 16 vCPUs (AMD EPYC), summing to 16 min.", "r²SCAN relaxation in a fixed cell, 6 runs (cell with vacuum): from 31 s (36 atoms, 8 k-points, 6 steps) to 2.2 min (120 atoms, 9 k-points, 9 steps) on 16 vCPUs (AMD EPYC), summing to 5.8 min.", "r²SCAN single point, 10 runs: from 10 s (24 atoms, 90 k-points) to 72 s (120 atoms, 12 k-points, cell with vacuum) on 16 vCPUs (AMD EPYC), summing to 4.3 min.", "r²SCAN single point, 2 runs: 8 s (12 atoms, 90 k-points) and 27 s (36 atoms, 6 k-points, cell with vacuum) on 4 vCPUs (AMD EPYC).", "r²SCAN single point with band energies, 3 runs (cell with vacuum): from 53 s (60 atoms, 15 k-points, bands at 29 k-points) to 1.9 min (120 atoms, 12 k-points, bands at 17 k-points) on 16 vCPUs (AMD EPYC), summing to 3.9 min.", "r²SCAN single point with band energies, 2 runs (12 atoms, bands at 1 k-point): 8 s (48 k-points) and 10 s (108 k-points) on 4 vCPUs (AMD EPYC).", "HSE06 single point (12 atoms, 108 k-points): 21 s on 16 vCPUs (AMD EPYC).", "HSE06 single point, unfinished (72 atoms, 6 k-points, cell with vacuum): 5.0 h on 16 vCPUs (AMD EPYC).", "HSE06 single point, 2 runs (cell with vacuum): 6.8 min (36 atoms, 6 k-points) and 32 min (48 atoms, 8 k-points) on 16 vCPUs (AMD EPYC).", "Together these used 98 vCPU-hours.", "These runs were for 3 cuts of its faces together."]}}